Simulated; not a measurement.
{"formula": "SrV2F6", "space_group": "P-31m", "property": "Bader charges", "method": {"name": "r²SCAN+U (U = 1 eV on V), with Bader's analysis of the density", "program": "our DFT code", "known_error": "In our tests on over 100 crystals, our DFT code's and VASP's mean charges of an element differed by 0.01 e in the median, and by about 0.3 e at most, in perchlorates, where our DFT code's match a calculation with all the electrons."}, "notes": ["A Bader charge is not an oxidation state: in a salt it's usually smaller, and in an alloy it also counts how the atoms share the space.", "Our own script averages the atoms' charges, and gives any maximum of the density on a bond between two like atoms of a non-metal or metalloid to those atoms.", "The remaining notes are on the crystal's structure and ground state.", "In our tests on five chlorides and bromides, the gap in r²SCAN with a U was up to 1.5 eV too narrow. We have tested no fluoride, whose gap may be several eV too narrow.", "r²SCAN+U can choose the wrong magnetic order, or give one to a crystal that really has none."], "values": {"mean_charges_e": {"Sr": 1.75, "V": 1.61, "F": -0.83}, "mean_basin_volumes_Å3": {"Sr": 17.6, "V": 10.3, "F": 15.8}}, "structure": {"cell": {"a": 5.397, "c": 5.287}, "sites": [["Sr", "1a", 0, 0, 0], ["V", "2d", "1/3", "2/3", 0.5], ["F", "6k", 0.3543, 0, 0.2833]], "relaxed_in": "r²SCAN+U (U = 1 eV on V)", "starting_structure": "a calculated one from the Alexandria database"}, "ground_state": {"method": "r²SCAN+U", "program": "our DFT code", "energy_above_hull_meV_per_atom": 28, "magnetic_order": "antiferromagnetic"}, "run_times": {"this_property": ["Our DFT code, r²SCAN+U single point with Bader charges (9 atoms, 7×7×7 k-mesh, spin-polarised): 46 s on 4 vCPUs (AMD EPYC)."]}}